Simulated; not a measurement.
{"formula": "La8RuSn2", "space_group": "C2/m", "property": "Bader charges", "method": {"name": "r²SCAN, with Bader's analysis of the density", "program": "our DFT code", "known_error": "In our tests on over 100 crystals, our DFT code's and VASP's mean charges of an element differed by 0.01 e in the median, and by about 0.3 e at most, in perchlorates, where our DFT code's match a calculation with all the electrons."}, "notes": ["Sites are numbered by element in the order of the structure's list, and are given only where an element's atoms differ by 0.05 e or more.", "A Bader charge is not an oxidation state: in a salt it's usually smaller, and in an alloy it also counts how the atoms share the space.", "Our own script averages the atoms' charges, and gives any maximum of the density on a bond between two like atoms of a non-metal or metalloid to those atoms.", "Electrons between the atoms, as in an electride, count as an atom's unless the density has a maximum there.", "The values leave out spin–orbit coupling."], "structure": {"cell": {"a": 18.651, "b": 5.704, "c": 6.984, "beta": 111.4}, "sites": [["La", "4i", 0.093, 0, 0.3948], ["La", "4i", 0.1415, 0, 0.9116], ["La", "4i", 0.2874, 0, 0.7598], ["La", "4i", 0.5002, 0, 0.7766], ["Ru", "2a", 0, 0, 0], ["Sn", "4i", 0.3239, 0, 0.3131]], "relaxed_in": "r²SCAN", "starting_structure": "a calculated one from the Alexandria database"}, "values": {"mean_charges_e": {"La": 0.74, "Ru": -2.16, "Sn": -1.89}, "charges_of_unlike_sites_e": {"La1": 0.62, "La2": 0.83, "La3": 0.81, "La4": 0.7}, "mean_basin_volumes_Å3": {"La": 28.8, "Ru": 31.7, "Sn": 42.0}}, "ground_state": {"method": "r²SCAN", "program": "our DFT code", "energy_above_hull_meV_per_atom": 58, "magnetic_order": "none"}, "run_times": {"this_property": ["Our DFT code, r²SCAN single point with Bader charges (11 atoms, 243 k-points): 26 s on 16 vCPUs (Intel Xeon)."]}}